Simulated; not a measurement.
{"subject": "Segregation of S to the coincidence interface of Ru(0001) with bcc Ta(110)", "series": ["Guests at the coincidence interface of Ru(0001) with bcc Ta(110), in which the guest changes", "S at the interfaces of Ru (hcp), in which the other material or the faces that meet changes"], "method": "Plane-wave PAW r²SCAN, at a cutoff of 450 eV, with no spin–orbit coupling, zero-point energy or entropy. The periodic cell has 124 sites and one guest for every 0.76 nm² of the interface, 8.1 Å from its images. Its size is fixed, and its second interface, whose atoms are held, is 15.1 Å away across the Ru. The learned potential PET-MAD proposed forms at the interface from 72 starts. r²SCAN relaxed 9 of those forms, mostly the likeliest to be lowest. The perfect crystal, in a cell of 96 sites, was searched likewise. The starts had the guest both on sites and in holes, and an atom that it replaces goes to the perfect crystal. A guest beside a vacancy wasn't tried, and a large one may lie lower there. Nor was it tried on the sites of the Ta or inside that, where it may lie lower. Relaxations ran to 0.015 eV/Å, looser than the program's default, on 5 k-points with a Gaussian smearing of 0.25 eV. Each energy is a single point on 31 k-points, at a smearing of 0.15 eV, with a search for lower electronic states, extrapolated to no smearing. In those the program solves a few k-points and interpolates to the rest, which isn't its default, and the search's trials take a coarser mesh. The other cells' meshes are about as dense. The other methods are such single points on r²SCAN's lowest structures, scaled to their own volume of Ru: PBEsol (360 eV, lengths × 0.9954) and RPBE (360 eV, lengths × 1.0116). Neighbours are an element's atoms up to 1.25 times as far as its nearest. A segregation energy is a form's energy less that of the guest's lowest form in the perfect crystal, so a negative one means that the interface binds it. Whether the guest would dissolve or precipitate isn't tested.", "known_errors": "In our tests on 6 cases at interfaces, twice the area moved the lowest segregation energy by 0.04 eV on average (8% of the mean size, and at most 0.11 eV), and the change in the work of separation by 0.07 eV on average (8% of the mean size, and at most 0.18 eV). Harder searches on other potentials found a form over 0.05 eV lower, in the bulk or at the interface, in none of 20 random cases, and on the faces in 4 of 20. None of those tests had a compound wire or SiO2. ", "lab_check": "Too few measurements could be compared to pass or fail our segregation energies at interfaces. Against the only one, a loosely measured enthalpy at Al's interface with Al₂O₃, r²SCAN bound the guest too weakly, by 57% of the measured size.", "clean_interface": {"method": "r²SCAN", "surface_cells_of_wire_and_partner": [6, 5], "angle_between_their_shortest_lattice_vectors_deg": 19.5, "wire_strain_percent": 0, "partner_principal_strains_percent": [0.2, -1.8], "wire_thickness_A": 15.1, "partner_thickness_A": 9.4, "wire_atoms_in_a_full_layer": 12, "wire_atoms_added_at_the_interface": 0, "wires_outer_layers": [{"atoms": 12, "spacing_from_the_partners_first_layer_A": 2.3}], "pairs_across_the_interface": {"Ru-Ta": {"shortest_A": 2.49, "within_3.79_A": {"pairs_per_nm2": 57.9, "mean_A": 3.06}}}, "work_of_separation_J_m2": 5.22, "work_of_parting_one_layer_within_the_wire_J_m2": 4.83, "found_by": "learned potentials' searches over translations and the number of the wire's atoms, with the lowest forms relaxed in r²SCAN. The orientation and termination were chosen, and the interface was kept sharp."}, "in_the_perfect_crystal": [{"form": "in place of Ru", "r²SCAN": {"site_without_the_guest": {"neighbours": "12 Ru at a mean 2.67 Å", "Voronoi_volume_A3": 13.5}, "guest_off_that_site_A": 0.47, "guest_to_neighbours_A": {"Ru": [2.36, 2.37, 2.53, 2.53, 2.54, 2.54, 2.8, 2.81]}, "guest_Voronoi_volume_A3": 13.7, "largest_move_of_the_host_A": 0.06, "guest_Bader_charge_e": -0.56}}], "at_the_interface": [{"form": "in place of Ru, 1.1 Å from the plane (the roomiest site)", "such_places_per_nm2": 2.63, "r²SCAN": {"site_without_the_guest": {"neighbours": "1 Ta at a mean 2.49 Å and 9 Ru at a mean 2.70 Å", "Voronoi_volume_A3": 14.6}, "guest_off_that_site_A": 0.58, "guest_to_neighbours_A": {"Ru": [2.3, 2.31, 2.36, 2.53, 2.66, 2.77], "Ta": [2.45]}, "guest_Voronoi_volume_A3": 13.2, "largest_move_of_the_host_A": 0.45, "guest_Bader_charge_e": -0.73, "segregation_energy_eV": -1.68}}, {"form": "in place of Ru, 1.2 Å from the plane", "such_places_per_nm2": 2.63, "r²SCAN": {"site_without_the_guest": {"neighbours": "1 Ta at a mean 2.49 Å and 9 Ru at a mean 2.69 Å", "Voronoi_volume_A3": 14.5}, "guest_off_that_site_A": 0.5, "guest_to_neighbours_A": {"Ru": [2.3, 2.31, 2.35, 2.51, 2.74, 2.81, 2.86, 2.88], "Ta": [2.44]}, "guest_Voronoi_volume_A3": 13.1, "largest_move_of_the_host_A": 0.45, "guest_Bader_charge_e": -0.73, "segregation_energy_eV": -1.64}}, {"form": "interstitial, 0.7 Å from the plane, towards the Ta", "such_places_per_nm2": 2.63, "r²SCAN": {"nearest_site_of_the_clean_cell_A": 1.57, "guest_to_neighbours_A": {"Ta": [2.25, 2.25, 2.37, 2.38, 2.8], "Ru": [2.34, 2.45]}, "guest_Voronoi_volume_A3": 12.2, "largest_move_of_the_host_A": 0.74, "guest_Bader_charge_e": -1.37, "segregation_energy_eV": -1.34}}, {"form": "in place of Ru, 1.2 Å from the plane", "such_places_per_nm2": 2.63, "r²SCAN": {"site_without_the_guest": {"neighbours": "3 Ta at a mean 2.90 Å and 9 Ru at a mean 2.69 Å", "Voronoi_volume_A3": 14.2}, "guest_to_neighbours_A": {"Ru": [2.32, 2.42, 2.56, 2.65, 2.71, 2.82], "Ta": [2.53, 2.92, 3.09]}, "guest_Voronoi_volume_A3": 13.9, "largest_move_of_the_host_A": 0.31, "guest_Bader_charge_e": -0.8, "segregation_energy_eV": -1.31}}, {"form": "in place of Ru, 1.2 Å from the plane", "such_places_per_nm2": 2.63, "r²SCAN": {"site_without_the_guest": {"neighbours": "9 Ru at a mean 2.69 Å and 3 Ta at a mean 2.88 Å", "Voronoi_volume_A3": 14.2}, "guest_off_that_site_A": 0.5, "guest_to_neighbours_A": {"Ru": [2.35, 2.35, 2.4, 2.42, 2.56, 2.7, 2.76], "Ta": [2.47]}, "guest_Voronoi_volume_A3": 12.9, "largest_move_of_the_host_A": 0.59, "guest_Bader_charge_e": -0.75, "segregation_energy_eV": -1.27}}, {"form": "in place of Ru, 0.7 Å from the plane", "such_places_per_nm2": 2.63, "r²SCAN": {"site_without_the_guest": {"neighbours": "9 Ru at a mean 2.69 Å and 3 Ta at a mean 2.88 Å", "Voronoi_volume_A3": 14.4}, "guest_off_that_site_A": 0.67, "guest_to_neighbours_A": {"Ru": [2.33, 2.39, 2.47, 2.78], "Ta": [2.54, 2.58, 2.66]}, "guest_Voronoi_volume_A3": 14.4, "largest_move_of_the_host_A": 0.16, "guest_Bader_charge_e": -0.91, "segregation_energy_eV": -1.19}}, {"form": "in place of Ru, 3.3 Å from the plane (the tightest site)", "such_places_per_nm2": 2.63, "r²SCAN": {"site_without_the_guest": {"neighbours": "12 Ru at a mean 2.67 Å", "Voronoi_volume_A3": 13.4}, "guest_off_that_site_A": 0.41, "guest_to_neighbours_A": {"Ru": [2.33, 2.36, 2.38, 2.6, 2.75, 2.77, 2.79, 2.81, 2.88]}, "guest_Voronoi_volume_A3": 13.8, "largest_move_of_the_host_A": 0.28, "guest_Bader_charge_e": -0.57, "segregation_energy_eV": -0.31}}], "lowest_form": {"segregation_energy_eV": {"r²SCAN": -1.68, "PBEsol": -1.69, "RPBE": -1.54}, "agreement": "The methods agree on the sign. In r²SCAN, PBEsol and RPBE the interface binds the guest. They span 0.15 eV, or 9% of the largest."}, "cohesion": {"method": "The cell is parted between its two materials by 13 Å of vacuum, with a dipole correction, and relaxed. The change in the work of separation is the guest's energy on the faces less that in its lowest form at the interface (Rice and Wang's measure), so a positive one strengthens it and a negative one embrittles it. This is ideal brittle parting, with no plasticity, and it matters only as far as the guest gathers there. r²SCAN relaxed 3 of the potential's forms on the faces. The two materials stay joined at the cell's second interface.", "lab_check": "This sort missed its lab check, of the sign of a guest's effect on adhesion. With the guest in the lowest form that counted on either face, r²SCAN (in some cases r²SCAN+rVV10) had the right sign in 12 of 13 cases where it lowers a measured adhesion, and in 6 of 11 where it raises one (3 of 11 before we found values on oxides' faces unsound, and stopped counting them). With the guest kept on the wire's face those were 9 of 13 and 9 of 11. Most of the measurements are loose, and a bare face can be far more reactive than a real one.", "doubts": ["Some of these results are doubtful; see the notes after them."], "with_the_guest_on_the_face_of_the_wire": {"form": "added, 1.7 Å beyond the outermost plane of the face of Ru", "r²SCAN": {"guest_to_neighbours_A": {"Ru": [2.3, 2.3, 2.3]}, "largest_move_of_the_host_A": 0.11, "guest_Bader_charge_e": -0.51, "change_in_work_function_eV": 0.07, "segregation_energy_eV": -4.74}, "change_in_work_of_separation_eV_per_guest": {"r²SCAN": -3.06, "PBEsol": -2.85, "RPBE": -2.96}, "at_this_coverage": {"r²SCAN": {"J_m2": -0.65, "percent_of_the_clean_work": -12.4}}, "agreement": "The methods agree on the sign. In r²SCAN, PBEsol and RPBE it lowers the work of this parting, which isn't the easiest. They span 0.21 eV, or 7% of the largest."}, "with_the_guest_on_the_face_of_the_other_material": {"form": "added, 1.7 Å beyond the outermost plane of the face of Ta", "r²SCAN": {"guest_to_neighbours_A": {"Ta": [2.42, 2.42, 2.81, 2.81]}, "largest_move_of_the_host_A": 0.12, "guest_Bader_charge_e": -1.1, "change_in_work_function_eV": 0.02, "segregation_energy_eV": -5.67}, "change_in_work_of_separation_eV_per_guest": {"r²SCAN": -3.99, "PBEsol": -3.54, "RPBE": -3.81}, "at_this_coverage": {"r²SCAN": {"J_m2": -0.84, "percent_of_the_clean_work": -16.1}}, "agreement": "The methods agree on the sign. In r²SCAN, PBEsol and RPBE it lowers the work of separation of the interface. They span 0.45 eV, or 11% of the largest."}, "notes_on_the_results": {"doubts": ["The clean Ru parts more easily within itself, so this isn't where the joint would break, and its own atoms may also gain by staying on the other face."]}}, "structure": {"about": "The lowest form at the interface, relaxed in r²SCAN, in Å, from the guest outwards. The interface is normal to z.", "cell": [[-4.056, 7.026, 0.0], [-6.76, -7.026, 0.0], [-0.544, -0.341, 24.447]], "atoms": "S 0.00 0.00 0.00; Ru -1.25 0.84 -1.74; Ru 0.14 -1.57 -1.69; Ru 1.49 0.83 -1.64; Ta -0.21 0.36 2.41; Ru -1.20 -2.15 0.60; Ru -2.62 0.12 0.44; Ru -1.33 2.38 0.43; Ru 1.44 2.48 0.54; Ru 1.58 -2.42 0.56; Ru 2.91 0.09 0.53; Ru -2.58 -1.52 -1.67; Ru 0.11 3.17 -1.66; Ru 2.83 -1.51 -1.65; Ta 0.31 -2.46 2.81; Ru 0.15 0.02 -3.80; Ta -2.68 -1.02 2.76; Ta 2.27 1.80 2.80; Ta 2.75 -1.06 2.78; Ta -0.70 3.17 2.76; Ru -1.25 -3.84 -1.67; Ru -3.94 0.84 -1.70; Ru 1.45 -3.86 -1.70; Ta -3.14 1.77 2.77; Ru 2.82 3.14 -1.67; Ru -3.87 -2.37 0.48; Ru 4.20 0.80 -1.69; Ru -2.58 0.02 -3.81; Ru -1.22 -2.31 -3.79; Ru 0.04 -4.57 0.50; Ru -1.21 2.39 -3.81; Ru 1.51 -2.31 -3.80; Ru 1.48 2.37 -3.78; Ru 2.84 0.03 -3.78; Ru 0.12 4.76 0.50; Ta -2.11 -3.76 2.77; Ta 1.19 -0.29 5.07; Ru -5.21 -0.02 0.40; Ru -2.64 -4.69 0.47; Ta -1.72 1.09 5.05; Ta -1.21 -1.71 5.12; Ta 1.62 4.68 2.76; Ta 0.69 2.51 5.13; Ru -3.91 -2.31 -3.78; Ru 1.49 5.47 -1.68; Ru 0.13 -4.64 -3.80; Ru 0.13 4.71 -3.77; Ru -1.20 0.80 -5.93; Ru 0.15 -1.54 -5.93; Ru 1.51 0.80 -5.93; Ta 1.77 -3.10 5.13; Ta 3.64 1.12 5.13; Ru -5.27 0.02 -3.79; Ru -2.57 -4.66 -3.78; Ta -4.20 -0.27 5.12; Ru -2.55 -1.54 -5.94; Ru 0.16 3.15 -5.93; Ru 2.86 -1.54 -5.93; Ta -0.66 -4.50 5.15; Ta -3.67 -3.07 5.13; Ru -3.90 0.80 -5.94; Ru -1.20 -3.88 -5.94; Ru 1.51 -3.88 -5.94; Ta -1.68 -6.52 2.78; Ru 2.86 3.15 -5.93; Ru 4.21 0.80 -5.93; Ta 0.15 5.33 5.13; Ta -0.30 0.41 7.44; Ta 0.25 -2.39 7.44; Ta 2.11 1.84 7.45; Ta 2.65 -0.97 7.46; Ta -2.75 -0.96 7.45; Ru 0.17 0.02 -8.08; Ta -0.84 3.24 7.46; Ru 1.50 5.48 -5.92; Ta -3.29 1.84 7.45; Ru -2.53 0.01 -8.08; Ru -1.18 -2.33 -8.08; Ru -1.18 2.36 -8.07; Ru 1.52 -2.32 -8.07; Ru 1.53 2.35 -8.07; Ru 2.88 0.01 -8.08; Ta -2.20 -3.78 7.47; Ta 1.60 4.65 7.45; Ru 0.18 -4.67 -8.07; Ru 0.17 4.70 -8.08; Ru 4.23 2.36 -8.07; Ru 2.87 4.71 -8.07; Ta 1.12 -0.24 9.84; Ta -1.24 -1.65 9.83; Ta -1.87 1.09 9.82; Ta -1.65 -6.60 7.47; Ta 0.53 2.60 9.82; Ru -1.17 0.80 -10.18; Ru 0.16 -1.54 -10.19; Ru 1.54 0.77 -10.18; Ta 1.76 -3.11 9.79; Ta 3.54 1.09 9.82; Ru -2.54 -1.57 -10.20; Ru 0.21 3.12 -10.17; Ru 2.87 -1.56 -10.20; Ta -4.29 -0.24 9.84; Ta -0.83 -4.43 9.82; Ru 1.52 7.04 -8.08; Ta -3.64 -3.11 9.79; Ru -3.86 0.77 -10.18; Ru -1.14 -3.90 -10.16; Ru 1.55 -3.88 -10.18; Ru 2.90 3.14 -10.18; Ru 4.23 0.80 -10.19; Ta 0.11 5.37 9.83; Ru 1.51 5.49 -10.18; Ru -0.37 -0.29 12.12; Ru 2.41 -0.40 12.10; Ru 1.11 1.93 12.15; Ru 0.91 -2.63 12.09; Ru -1.65 2.09 12.13; Ru -3.00 -0.40 12.10; Ru -1.74 -2.73 12.13; Ru 3.76 2.09 12.13; Ru -0.39 4.30 12.13; Ru 2.26 4.40 12.09; Ru -0.24 -5.10 12.15; Ru 0.98 6.74 12.12"}, "run_times": ["relaxations with the learned potential PET-MAD, which propose the guest's sites, 3 runs (96 to 124 atoms): 98 to 336 s each on 16 vCPUs (AMD EPYC).", "r²SCAN relaxation, 16 runs (96 to 125 atoms): 79 to 1,050 s each on 8 vCPUs (AMD EPYC, Intel Xeon).", "r²SCAN single point, with a search for lower electronic states, in the DFT code, 2 runs (96 atoms): 659 to 876 s each on 8 vCPUs (AMD EPYC).", "PBEsol stresses of the perfect crystal, for its lattice, in the DFT code (2 atoms): 13 s on 16 vCPUs (AMD EPYC).", "PBEsol single point, with a search for lower electronic states, in the DFT code, 2 runs (96 atoms): 295 to 444 s each on 8 vCPUs (AMD EPYC).", "RPBE stresses of the perfect crystal, for its lattice, in the DFT code (2 atoms): 13 s on 16 vCPUs (AMD EPYC).", "RPBE single point, with a search for lower electronic states, in the DFT code, 2 runs (96 atoms): 255 to 619 s each on 8 vCPUs (AMD EPYC).", "r²SCAN single point, with a search for lower electronic states, in the DFT code, 8 runs (124 to 125 atoms): 920 to 1,493 s each on 16 vCPUs (AMD EPYC, Intel Xeon).", "PBEsol single point, with a search for lower electronic states, in the DFT code, 3 runs (124 atoms): 380 to 1,475 s each on 16 vCPUs (AMD EPYC, Intel Xeon).", "RPBE single point, with a search for lower electronic states, in the DFT code, 3 runs (124 atoms): 409 to 787 s each on 16 vCPUs (AMD EPYC, Intel Xeon).", "r²SCAN relaxation, in which at least one calculation stopped for want of memory, 5 runs: 622 to 2,225 s each on 8 vCPUs (AMD EPYC, Intel Xeon).", "r²SCAN relaxation (124 atoms): 16 s on one H200.", "r²SCAN relaxation, 4 runs (124 to 125 atoms): 21 to 23 s each on one H100.", "r²SCAN single point, with a search for lower electronic states, in the DFT code (124 atoms): 65 s on one H200.", "r²SCAN single point, with a search for lower electronic states, in the DFT code, 3 runs (124 to 125 atoms): 81 to 85 s each on one H100.", "PBEsol single point, with a search for lower electronic states, in the DFT code, 3 runs (124 to 125 atoms): 33 to 38 s each on one H100.", "RPBE single point, with a search for lower electronic states, in the DFT code, 3 runs (124 to 125 atoms): 36 to 44 s each on one H100."]}